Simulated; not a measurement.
{"formula": "LaB3O6", "space_group": "C2/c", "property": "point defect", "of": {"defect": "interstitial H"}, "method": {"name": "r²SCAN supercell at one k-point, searched from several starting structures in PBEsol, corrected for its size, and set against HSE06's band edges", "program": "VASP 6.6.1, with our DFT code for the band edges and the permittivity, and pydefect 0.10.1 for the correction", "known_error": "This sort of defect wasn't checked systematically, but donors' levels deeper than 0.1 eV were 0.4 eV from measured ones on average, and anion vacancies' 0.6 eV; formation energies were 0.5 eV off for Schottky and Frenkel pairs, nearly all in halides, and a like calculation of neutral oxygen vacancies was 0.8 eV off."}, "notes": ["Charges from +1 to −3 were calculated, in a supercell of 80 atoms whose images lie 9.9 Å apart. There, at one mean-value k-point, away from Γ, VASP relaxed 17 defect structures with PBEsol, and then, with r²SCAN, the best at each charge that the defect held. A relaxation stops, often at its first step in the second functional, once it is predicted to gain under 4 meV more in the first or 8 meV in the second, and that gain is counted. One that runs out of steps may have up to 50 meV left. The size correction (after Kumagai and Oba) uses a static permittivity of 8.1 to 9.5 by axis.", "Only its likeliest places were calculated, so a lower one may have been missed. Only the nearest neighbours are listed, so longer bonds may be left out.", "The remaining notes are on the crystal's structure and ground state.", "The gap in r²SCAN is typically 20 to 30% too narrow, by our tests."], "caution": "Some of these results are doubtful; see the notes after them.", "values": {"stable_charges": null, "transition_levels": null, "formation_energy_with_fermi_level_at_valence_band_top_eV": null, "formation_energy_with_fermi_level_in_mid_gap_eV": null}, "structure": {"cell": {"a": 9.943, "b": 8.177, "c": 6.515, "beta": 127.09}, "sites": [["La", "4e", 0, 0.1994, 0.25], ["B", "4e", 0, 0.7784, 0.25], ["B", "8f", 0.2264, 0.4304, 0.08], ["O", "8f", 0.1029, 0.3123, 0.9893], ["O", "8f", 0.1062, 0.1142, 0.7163], ["O", "8f", 0.2012, 0.4162, 0.4957]], "relaxed_in": "r²SCAN", "starting_structure": "a measured one from the Crystallography Open Database"}, "ground_state": {"method": "r²SCAN", "program": "our DFT code", "energy_above_hull_meV_per_atom": 7, "magnetic_order": "none"}, "notes_on_the_results": {"notes": ["The band edges are HSE06's, by our DFT code, 7.4 eV apart. Aligned by the mean electrostatic potential, HSE06's valence-band top lies 0.85 eV below r²SCAN's, and its conduction-band bottom 1.03 eV above r²SCAN's, whose gap is 5.52 eV with the supercell's settings. Unless it is said below, a deep level stays put while those edges move, so its depth changes by that edge's shift.", "The defect's levels aren't settled, since at a charge of −3 a run didn't finish or didn't settle.", "The study goes on without counting those runs of the defect, so none of the numbers below is settled. As the Fermi level rises through the gap, the defect's charge goes from +1 to −1, then −3. (+1/−1) lies 3.55 eV above the valence-band top and 3.84 eV below the conduction-band bottom. It takes more than one electron at once (negative U), and there the charge 0 lies 1.59 eV higher. (−1/−3) lies 6.29 eV above the valence-band top and 1.10 eV below the conduction-band bottom. It takes more than one electron at once (negative U), and there the charge −2 lies 0.66 eV higher. A missing state could only deepen the donor level.", "At a charge of +1, it has 1 O at 1.00 Å. At a charge of −1, it has 1 B at 1.24 Å, and one O atom has moved 0.9 Å away from it. At a charge of −3, it has 1 B at 1.23 Å, and 2 B atoms have moved 0.7 to 0.8 Å off their sites.", "Formation energy, not settled: 1.69 eV with the Fermi level in mid-gap (−1.71 eV at the valence-band top and −4.21 eV at the conduction-band bottom), under the conditions of growth that favour the defect most, with a chemical potential, counted from the element at 0 K, of −0.71 eV for H, in equilibrium with H₂ gas at 1000 K and 1 bar. Steam and other gaseous compounds are counted only as solids at 0 K, so in a crystal that hydrogen reduces easily the true energy is higher. Where the energy is below zero, the defect would form until it had moved the Fermi level. From H₂ gas at 1000 K and 1 bar, whatever else that would form, H⁺ costs −1.71 eV with the Fermi level at the valence-band top.", "At a charge of −3 at least one starting structure didn't settle, or rearranged the whole cell, and is left out. Much of the conduction-band bottom lies on La, whose 4f levels r²SCAN misplaces, so the defect's levels are less sure than usual.", "Another form of this crystal is 5 meV per atom lower, so this one may be unstable to a distortion that this supercell can't hold."]}, "run_times": {"this_property": ["Our DFT code, r²SCAN single point (20 atoms, 48 k-points): 12 s on 4 vCPUs (AMD EPYC).", "Our DFT code, HSE06 single point with band energies (20 atoms, 3×3×3 k-mesh, bands at 2 k-points): 50 s on 16 vCPUs (AMD EPYC).", "Our DFT code, r²SCAN single point with band energies (20 atoms, 100 k-points, bands at 4 k-points): 13 s on 4 vCPUs (AMD EPYC).", "Our DFT code, r²SCAN DFPT Γ-point phonons, permittivity and Born charges with their ground state (20 atoms, 48 k-points, further k-points of its own for the field's response): 25 s on 16 vCPUs (AMD EPYC).", "pydefect, finite-size charge corrections, 18 runs: 2 to 3 s each on 4 vCPUs (AMD EPYC), summing to 45 s.", "Its runs, timed or not, include those on the perfect crystal, and any on an element, but not those behind its hull of competing phases."]}}